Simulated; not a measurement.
{"formula": "Ba2Ca3Sb4", "space_group": "P2_1/c", "property": "dielectric response", "method": {"name": "r²SCAN perturbation theory for the field, and r²SCAN+rVV10 finite displacements for the vibrations, at 0 K", "program": "dft", "known_error": "In our tests against measurements, in r²SCAN, electronic permittivities of main-group and closed-shell compounds were typically 4% too high (65 crystals), and static ones under 20 were 4% off (85, mostly measured at room temperature)."}, "notes": ["In our tests on crystals that have gaps under 1.5 eV and no Pb or Bi, the electronic permittivity was up to 40% off.", "The indices and the reflectance, at normal incidence, hold well below the gap and above the vibrations, and the polarisability is by Clausius and Mossotti's relation. A single permittivity is a mean over directions, and the single index and the reflectance follow from the mean electronic permittivity. The principal indices are listed lowest first, and the birefringence is their spread.", "Tensors have x along a and y in the plane of a and b, and a Born tensor is that of the atom at its site's listed position, with a row for each direction of the field. An element's sites are numbered in the structure's order.", "The listed frequencies are harmonic, at Γ and transverse, with each degenerate set given once. Stability away from Γ wasn't calculated.", "The values leave out spin–orbit coupling.", "The remaining notes are on the crystal's structure and ground state.", "Without spin–orbit coupling, a narrow gap in r²SCAN+rVV10 of a compound of Sb, Te, Hg or Tl can be too wide as well as too narrow."], "caution": "Some of these results are doubtful; see the notes after them.", "structure": {"cell": {"a": 8.249, "b": 9.085, "c": 8.543, "beta": 108.26}, "sites": [["Ba", "4e", 0.3043, 0.1751, 0.4438], ["Ca", "2a", 0, 0, 0], ["Ca", "4e", 0.2321, 0.6434, 0.2156], ["Sb", "4e", 0.0118, 0.6487, 0.8397], ["Sb", "4e", 0.4176, 0.5378, 0.6259]], "relaxed_in": "r²SCAN+rVV10", "starting_structure": "a guess, made by putting other elements into another crystal's structure, and relaxing or resizing it with learned potentials"}, "values": {"static_permittivity": 19.5, "electronic_permittivity": 11.2, "ionic_permittivity": 8.32, "refractive_index": 3.35, "principal_refractive_indices": [3.205, 3.266, 3.568], "birefringence": 0.363, "reflectance_below_the_gap": 0.292, "electronic_polarisability_Å3_per_formula_unit": 56.1, "static_permittivity_tensor": [[19.0, 0, -1.4], [0, 20.5, 0], [-1.4, 0, 19.2]], "electronic_permittivity_tensor": [[12.0, 0, -1.0], [0, 10.3, 0], [-1.0, 0, 11.4]], "born_charges_e": [{"site": "Ba", "mean": 2.48, "tensor": [[2.59, -0.1, 0.06], [0.33, 2.32, -0.32], [0.13, 0.03, 2.52]]}, {"site": "Ca1", "mean": 2.16, "tensor": [[2.15, -0.48, 0.09], [-0.02, 2.3, 0.06], [-0.31, 0.05, 2.02]]}, {"site": "Ca2", "mean": 2.06, "tensor": [[1.75, 0.51, 0.18], [0.18, 2.22, -0.24], [0.33, -0.58, 2.21]]}, {"site": "Sb1", "mean": -3.45, "tensor": [[-3.55, 0.19, 0.06], [0.28, -3.36, -0.11], [0.13, -0.07, -3.44]]}, {"site": "Sb2", "mean": -2.17, "tensor": [[-1.87, -0.37, -0.35], [-0.14, -2.33, 0.04], [-0.43, 0.18, -2.31]]}], "infrared_active_frequencies_cm-1": [58, 60, 62, 70, 73, 75, 76, 81, 82, 89, 94, 96, 99, 102, 112, 117, 125, 131, 143, 160, 163, 174, 184, 192, 194, 213, 221], "permittivity_that_each_adds": [0.23, 0.13, 0.23, 0.42, 0.31, 0.06, 0.12, 0.1, 0.88, 0.02, 0.46, 0.11, 1.35, 0.27, 0.28, 0.82, 0.5, 0.37, 0.02, 0.51, 0.0, 0.64, 0.05, 0.17, 0.12, 0.1, 0.04], "other_optical_frequencies_cm-1": [56, 61, 66, 72, 75, 79, 79, 88, 90, 94, 96, 98, 100, 105, 112, 125, 134, 137, 140, 142, 168, 174, 215, 216], "highest_polar_longitudinal_frequency_cm-1": 223}, "ground_state": {"method": "r²SCAN+rVV10", "program": "dft", "energy_above_hull_meV_per_atom": 0, "magnetic_order": "none"}, "notes_on_the_results": {"notes": ["The least direct gap is only 0.73 eV in r²SCAN+rVV10, whose gaps are usually too narrow, so the electronic permittivity and the figures that grow with it may be too large. In our tests r²SCAN's ε∞ was 7% above measurement in GaAs, but 29% in Cu₂O, whose band edge has d states.", "Of the 8.32 that the ions add to the mean permittivity, 1.35 comes from the vibration at 99 cm⁻¹ (kinetic energy 63% Sb and 28% Ba), 0.88 from that at 82 cm⁻¹ (65% Ba and 29% Sb) and 0.82 from that at 117 cm⁻¹ (57% Sb, 26% Ca and 17% Ba). The lowest vibration that adds 0.1 or more is at 58 cm⁻¹ (60% Sb and 37% Ba), and adds 0.23. The polar vibrations' mean frequency, weighted by what each adds and taken over inverse squares, is 96 cm⁻¹.", "The lowest optical vibration's kinetic energy is 49% Sb and 45% Ba, and the highest one's 91% Ca.", "The structure's symmetry forbids piezoelectricity."]}, "run_times": {"this_property": ["r²SCAN+rVV10 finite-difference Γ-point phonons with their ground state (18 atoms, 60 k-points): 4.5 min on 16 vCPUs (AMD EPYC).", "r²SCAN DFPT permittivity and Born charges with their ground state (18 atoms, 60 k-points, further k-points of its own for the field's response): 94 s on 16 vCPUs (AMD EPYC).", "Together these used 98 vCPU-minutes."]}}